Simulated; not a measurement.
{"formula": "WO3", "space_group": "P2_1/c", "property": "each d shell's own U and V, and the gap and moments with them", "method": {"name": "linear response for U and V in r²SCAN, starting from the crystal as relaxed in r²SCAN", "program": "dft", "settings": {"element": "W"}, "run_in": "r²SCAN+U+V", "as_run": ["The DFT code calculated U and V by linear response in r²SCAN, without spin and with no atom moved, and repeated that until they were self-consistent."], "by_quantity": ["band gap: r²SCAN with its own U and V"], "in_general": "U, the repulsion within a d shell, and V, that with the ligands' p shells, come from their occupations' response to shifted levels, self-consistently in r²SCAN, on the ground state's structure and magnetic order. A U belongs to its functional and orbitals, here the 2+ ions'. Gaps missed measured ones by 0.4 eV on average in chlorides, bromides and chalcogenides, and 1 in oxides. MnF₂'s is over 3 eV too narrow. The DFT code calculates the states, their responses and each U and V. Our own scripts take means, gaps and orbitals' shares from its outputs, and the middle of any V that it gives only as a range.", "caveats": ["U and V are calculated, but the orbitals on which they act were chosen here partly for giving gaps nearer to some measured ones, perhaps including this crystal's."]}, "notes": ["The DFT code calculated U and V by linear response in r²SCAN, without spin and with no atom moved, and repeated that until they were self-consistent."], "structure": {"cell": {"a": 7.341, "b": 7.554, "c": 10.603, "beta": 133.12}, "sites": [["W", "4e", 0.0331, 0.0301, 0.2807], ["W", "4e", 0.4688, 0.5255, 0.7168], ["O", "4e", 0.0229, 0.2406, 0.7353], ["O", "4e", 0.2134, 0.0106, 0.9951], ["O", "4e", 0.2238, 0.0355, 0.5055], ["O", "4e", 0.2787, 0.5339, 0.2787], ["O", "4e", 0.2801, 0.5336, 0.7807], ["O", "4e", 0.5026, 0.7405, 0.2206]], "relaxed_in": "r²SCAN", "starting_structure": "a measured one from the Crystallography Open Database"}, "values": {"mean_U_by_linear_response_in_r²SCAN_in_eV": 4.32, "mean_V_to_the_ligands_by_linear_response_in_r²SCAN_in_eV": 1.3, "band_gap_by_r²SCAN+U+V_in_eV": 2.7, "band_gap_by_r²SCAN+U_with_its_own_U_and_no_V_in_eV": 2.39, "largest_moment_of_an_atom_by_r²SCAN+U+V_in_μB": 0}, "notes_on_the_results": {"notes": ["U: W1 4.33 and W2 4.32 eV. V: W–O 1.26 eV at 1.76 Å and 1.28 eV at 2.17 Å, with 1.27 to 1.35 eV at lengths between.", "Raising the d levels of one W atom drives electrons out of its shell at 0.381 per eV with the potential held, and at 0.160 once the other electrons have responded. U is roughly the difference of those two rates' reciprocals.", "Occupations of the natural d orbitals, out of 1: W1, 3.40 electrons, 0.37 × 2, 0.32 × 3 of each spin; W2, 3.40 electrons, 0.37 × 2, 0.32 × 3 of each spin.", "Band gap: U and V give 2.70 eV, the same U alone gives 2.39 eV, and plain r²SCAN gives 2.03 eV.", "Within 0.3 eV of the k-mesh's band edges, the valence band is 99% O p, and the conduction band 88% W d and 11% O p. Here d is counted on the 2+ ions' orbitals."]}, "run_times": {"this_calculation": ["r²SCAN+U+V self-consistent Hubbard parameters by DFPT with ground states and bands (32 atoms, 2×2×2 k-mesh, 2-point q-mesh): 13 min on 32 vCPUs (AMD EPYC)."]}}